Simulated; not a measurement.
{"series": "an adatom's exchange into the top layer, as the face changes (dopant: Be; its sublattice: cation sites; crystal: GaN; cover: none)", "what_changes": "the face", "about": "These values are gathered from the members' own records, and the series may have further members that aren't given here. A pair of members is compared in the methods that have both. The methods disagree on it if two put it in opposite orders, each by more than any stated margin, and it's otherwise too close to tell if one is within that margin. Signs are counted likewise. A percentage is null where the mean size is within the margin. Agreement between methods doesn't show that they're right.", "quantities": [{"quantity": "the barrier from the lowest earlier minimum on the surface to the saddle, in eV", "methods_and_checks": ["Plane-wave PAW DFT on slabs in the DFT code, with no zero-point terms. A learned potential proposed the structures, r²SCAN+rVV10 converged them, and any other method is a single point on those. This sort of step hasn't been checked against measurements. Where 17 of our saddles' energies from the gas were set against experiments, mostly for small molecules on silicon and metals, r²SCAN+rVV10 was off by 0.38 eV on average (70% of their mean size), and too low in 16. On the same structures the error was 0.30 eV (55%) in rev-vdW-DF2, 0.28 eV (51%) in RPBE. RPBE has no dispersion term, so can put a state that dispersion binds, as it does a large adsorbed molecule, far too high. The methods' agreement is therefore also counted without it."], "members": [{"member": "(10-10)", "r²SCAN+rVV10": 0.47, "HSE06-D3(BJ)": 0.49, "rev-vdW-DF2": 0.43, "RPBE": 0.42, "ωB97M-V": 0.52}, {"member": "(11-20)", "r²SCAN+rVV10": 0.75, "HSE06-D3(BJ)": 0.74, "rev-vdW-DF2": 0.67, "RPBE": 0.61, "ωB97M-V": 0.77}], "agreement": {"margin": 0.03, "all methods but RPBE": {"on_each_member's_sign": {"agree": 2, "disagree": 0}, "on_each_pair's_order": {"agree": 1, "disagree": 0}}, "all methods": {"on_each_member's_sign": {"agree": 2, "disagree": 0}, "on_each_pair's_order": {"agree": 1, "disagree": 0}}, "HSE06-D3(BJ) against r²SCAN+rVV10": {"on_each_member's_sign": {"agree": 2, "disagree": 0}, "on_each_pair's_order": {"agree": 1, "disagree": 0}, "mean_difference": 0.005, "mean_absolute_difference_as_percent_of_the_mean_size": 2.5, "mean_absolute_difference_in_changes_between_members_as_percent_of_their_mean_size": 10.7}, "rev-vdW-DF2 against r²SCAN+rVV10": {"on_each_member's_sign": {"agree": 2, "disagree": 0}, "on_each_pair's_order": {"agree": 1, "disagree": 0}, "mean_difference": -0.06, "mean_absolute_difference_as_percent_of_the_mean_size": 9.8, "mean_absolute_difference_in_changes_between_members_as_percent_of_their_mean_size": 14.3}, "ωB97M-V against r²SCAN+rVV10": {"on_each_member's_sign": {"agree": 2, "disagree": 0}, "on_each_pair's_order": {"agree": 1, "disagree": 0}, "mean_difference": 0.035, "mean_absolute_difference_as_percent_of_the_mean_size": 5.7, "mean_absolute_difference_in_changes_between_members_as_percent_of_their_mean_size": 10.7}, "RPBE against r²SCAN+rVV10": {"on_each_member's_sign": {"agree": 2, "disagree": 0}, "on_each_pair's_order": {"agree": 1, "disagree": 0}, "mean_difference": -0.095, "mean_absolute_difference_as_percent_of_the_mean_size": 15.6, "mean_absolute_difference_in_changes_between_members_as_percent_of_their_mean_size": 32.1}}}, {"quantity": "the largest rise on the whole way from the reactants to the products, any desorption included, in eV", "methods_and_checks": ["Plane-wave PAW DFT on slabs in the DFT code, with no zero-point terms. A learned potential proposed the structures, r²SCAN+rVV10 converged them, and any other method is a single point on those. This sort of step hasn't been checked against measurements. Where 17 of our saddles' energies from the gas were set against experiments, mostly for small molecules on silicon and metals, r²SCAN+rVV10 was off by 0.38 eV on average (70% of their mean size), and too low in 16. On the same structures the error was 0.30 eV (55%) in rev-vdW-DF2, 0.28 eV (51%) in RPBE. RPBE has no dispersion term, so can put a state that dispersion binds, as it does a large adsorbed molecule, far too high. The methods' agreement is therefore also counted without it."], "members": [{"member": "(10-10)", "r²SCAN+rVV10": 0.47, "HSE06-D3(BJ)": 0.49, "rev-vdW-DF2": 0.43, "RPBE": 0.42, "ωB97M-V": 0.52}, {"member": "(11-20)", "r²SCAN+rVV10": 0.75, "HSE06-D3(BJ)": 0.74, "rev-vdW-DF2": 0.67, "RPBE": 0.61, "ωB97M-V": 0.77}], "agreement": {"margin": 0.03, "all methods but RPBE": {"on_each_member's_sign": {"agree": 2, "disagree": 0}, "on_each_pair's_order": {"agree": 1, "disagree": 0}}, "all methods": {"on_each_member's_sign": {"agree": 2, "disagree": 0}, "on_each_pair's_order": {"agree": 1, "disagree": 0}}, "HSE06-D3(BJ) against r²SCAN+rVV10": {"on_each_member's_sign": {"agree": 2, "disagree": 0}, "on_each_pair's_order": {"agree": 1, "disagree": 0}, "mean_difference": 0.005, "mean_absolute_difference_as_percent_of_the_mean_size": 2.5, "mean_absolute_difference_in_changes_between_members_as_percent_of_their_mean_size": 10.7}, "rev-vdW-DF2 against r²SCAN+rVV10": {"on_each_member's_sign": {"agree": 2, "disagree": 0}, "on_each_pair's_order": {"agree": 1, "disagree": 0}, "mean_difference": -0.06, "mean_absolute_difference_as_percent_of_the_mean_size": 9.8, "mean_absolute_difference_in_changes_between_members_as_percent_of_their_mean_size": 14.3}, "ωB97M-V against r²SCAN+rVV10": {"on_each_member's_sign": {"agree": 2, "disagree": 0}, "on_each_pair's_order": {"agree": 1, "disagree": 0}, "mean_difference": 0.035, "mean_absolute_difference_as_percent_of_the_mean_size": 5.7, "mean_absolute_difference_in_changes_between_members_as_percent_of_their_mean_size": 10.7}, "RPBE against r²SCAN+rVV10": {"on_each_member's_sign": {"agree": 2, "disagree": 0}, "on_each_pair's_order": {"agree": 1, "disagree": 0}, "mean_difference": -0.095, "mean_absolute_difference_as_percent_of_the_mean_size": 15.6, "mean_absolute_difference_in_changes_between_members_as_percent_of_their_mean_size": 32.1}}}, {"quantity": "the reaction energy, in eV", "methods_and_checks": ["Plane-wave PAW DFT on slabs in the DFT code, with no zero-point terms. A learned potential proposed the structures, r²SCAN+rVV10 converged them, and any other method is a single point on those. This sort of step hasn't been checked against measurements. Where 17 of our saddles' energies from the gas were set against experiments, mostly for small molecules on silicon and metals, r²SCAN+rVV10 was off by 0.38 eV on average (70% of their mean size), and too low in 16. On the same structures the error was 0.30 eV (55%) in rev-vdW-DF2, 0.28 eV (51%) in RPBE. RPBE has no dispersion term, so can put a state that dispersion binds, as it does a large adsorbed molecule, far too high. The methods' agreement is therefore also counted without it."], "members": [{"member": "(10-10)", "r²SCAN+rVV10": -1.86, "HSE06-D3(BJ)": -2.0, "rev-vdW-DF2": -2.16, "RPBE": -2.25, "ωB97M-V": -2.09}, {"member": "(11-20)", "r²SCAN+rVV10": -1.82, "HSE06-D3(BJ)": -1.87, "rev-vdW-DF2": -2.03, "RPBE": -2.02, "ωB97M-V": -1.93}], "agreement": {"margin": 0.03, "all methods but RPBE": {"on_each_member's_sign": {"agree": 2, "disagree": 0}, "on_each_pair's_order": {"agree": 1, "disagree": 0}}, "all methods": {"on_each_member's_sign": {"agree": 2, "disagree": 0}, "on_each_pair's_order": {"agree": 1, "disagree": 0}}, "HSE06-D3(BJ) against r²SCAN+rVV10": {"on_each_member's_sign": {"agree": 2, "disagree": 0}, "on_each_pair's_order": {"agree": 1, "disagree": 0}, "mean_difference": -0.095, "mean_absolute_difference_as_percent_of_the_mean_size": 5.2, "mean_absolute_difference_in_changes_between_members_as_percent_of_their_mean_size": 225.0}, "rev-vdW-DF2 against r²SCAN+rVV10": {"on_each_member's_sign": {"agree": 2, "disagree": 0}, "on_each_pair's_order": {"agree": 1, "disagree": 0}, "mean_difference": -0.255, "mean_absolute_difference_as_percent_of_the_mean_size": 13.9, "mean_absolute_difference_in_changes_between_members_as_percent_of_their_mean_size": 225.0}, "ωB97M-V against r²SCAN+rVV10": {"on_each_member's_sign": {"agree": 2, "disagree": 0}, "on_each_pair's_order": {"agree": 1, "disagree": 0}, "mean_difference": -0.17, "mean_absolute_difference_as_percent_of_the_mean_size": 9.2, "mean_absolute_difference_in_changes_between_members_as_percent_of_their_mean_size": 300.0}, "RPBE against r²SCAN+rVV10": {"on_each_member's_sign": {"agree": 2, "disagree": 0}, "on_each_pair's_order": {"agree": 1, "disagree": 0}, "mean_difference": -0.295, "mean_absolute_difference_as_percent_of_the_mean_size": 16.0, "mean_absolute_difference_in_changes_between_members_as_percent_of_their_mean_size": 475.0}}}]}